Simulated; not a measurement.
{"formula": "Y8CSe4S3", "space_group": "R-3m", "property": "relaxed structure and formation energy", "method": {"name": "r²SCAN", "program": "dft", "known_error": "On compounds other than oxides and halides in our tests, it missed measured formation enthalpies by 0.06 eV per atom and volumes by 1.6% on average. Its competing phases and elements may have used any of our builds. Put on one zero, their energies agreed within 0.13 meV per atom in nine of ten, but about one magnetic run in fifty ended in another state."}, "notes": ["A learned potential took the relaxation's first steps, and DFT finished it. No distortion of lower symmetry was looked for, except any that an order of spins or orbitals brings, so the crystal may be unstable against one.", "The hull is built from a list of measured and predicted phases of these elements, in the same method. Most of those were relaxed by a learned potential and then loosely by DFT, which in a few left the potential's cell as it was.", "In our tests the cohesive energies of 22 transition metals missed by 0.4 eV per atom on average, and a compound carries its elements' errors in proportion.", "The states at the Fermi level are averaged over about 0.1 eV.", "A label such as Y1 counts that element's sites, in the structure's order.", "The formation energy is relative to hcp Y (ferromagnetic in r²SCAN, unlike the real metal; the moments lower that metal by about 40 meV per Y atom), graphite, trigonal Se and orthorhombic S₈.", "Our list of phases has no other structure of this formula, so none was compared."], "values": {"formation_energy_eV_per_atom": -1.999, "energy_above_hull_meV_per_atom": 0, "cohesive_energy_eV_per_atom": 5.72, "band_gap_eV": 0.0, "states_at_fermi_level_per_eV_per_atom": 0.32, "unenhanced_sommerfeld_coefficient_mJ_per_K2_per_mol_of_atoms": 0.76, "density_g_per_cm3": 5.35, "volume_Å3_per_atom": 22.04, "magnetic_order": "none", "dimensions_of_bonding": 3, "is_polar": false, "nearest_neighbours_Å": {"Y–C": 2.53, "Y–S": 2.72, "Y–Se": 2.88}, "neighbours": {"Y1": "3 S at 2.72 Å and 3 Se at 2.89 Å [YS₃Se₃ octahedron, angles 86 to 93°]", "Y2": "1 C at 2.53 Å, 2 S at 2.75 Å, 3 Se (2 at 2.88 and 1 at 3.08 Å) and 4 Y (2 at 3.52 and 2 at 3.63 Å) [YCS₂Se₃ octahedron, angles 82 to 96°]", "C": "6 Y at 2.53 Å", "Se1": "6 Y at 3.08 Å", "Se2": "6 Y (4 at 2.88 and 2 at 2.89 Å)", "S": "6 Y (2 at 2.72 and 4 at 2.75 Å)"}, "lowest_mixture_of_other_formulas": [{"formula": "Y6CSe3S2", "space_group": "C2/m", "share_of_atoms": 0.75, "formation_energy_eV_per_atom": -1.947, "structure_is_from": "Alexandria"}, {"formula": "Y2SeS", "space_group": "R-3m", "share_of_atoms": 0.25, "formation_energy_eV_per_atom": -2.153, "structure_is_from": "Alexandria"}], "energy_above_that_mixture_meV_per_atom": 0}, "structure": {"cell": {"a": 7.867, "c": 19.739}, "sites": [["Y", "6c", 0, 0, 0.2573], ["Y", "18h", 0.154, 0.846, 0.0716], ["C", "3a", 0, 0, 0], ["Se", "3b", 0, 0, 0.5], ["Se", "9d", 0.5, 0, 0.5], ["S", "9e", 0.5, 0, 0]], "relaxed_in": "r²SCAN", "before_relaxation": {"source": "a calculated one from the Alexandria database", "space_group": "R-3m", "cell": {"a": 7.885, "c": 19.852}, "sites": [["Y", "6c", 0, 0, 0.2578], ["Y", "18h", 0.1539, 0.8461, 0.0713], ["C", "3a", 0, 0, 0], ["Se", "3b", 0, 0, 0.5], ["Se", "9d", 0.5, 0, 0.5], ["S", "9e", 0.5, 0, 0]]}}, "notes_on_the_results": {"notes": ["Through its 3 Se and 3 S, Y1 shares edges with 12 Y, and corners with 6 Y (Y–S/Se–Y 180°). Through its 1 C, 3 Se and 2 S, Y2 shares edges with 12 Y, and corners with 6 Y (Y–C/S/Se–Y 180°).", "The relaxed crystal is itself among the listed phases, one from Alexandria.", "No lower state came from starting with parallel spins."]}, "run_times": {"relaxation_and_ground_state": ["The learned potential PET-MAD, first guess at the structure, which DFT may not use (16 atoms): 13 s on 4 vCPUs (AMD EPYC).", "r²SCAN single point, 4 runs (16 atoms): from 12 s (98 k-points, light settings) to 22 s (98 k-points, spin-polarised, light settings) on 4 vCPUs (AMD EPYC), summing to 69 s.", "r²SCAN single point (16 atoms, 9×9×9 k-mesh): 25 s on 16 vCPUs (AMD EPYC).", "r²SCAN relaxation (16 atoms, 5×5×5 k-mesh, 5 steps): 11 s on 16 vCPUs (AMD EPYC).", "r²SCAN single point with band energies (16 atoms, 5×5×5 k-mesh, bands at 90 k-points): 13 s on 16 vCPUs (AMD EPYC).", "Together these used 19 vCPU-minutes."]}}